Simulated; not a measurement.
{"formula": "KAg2SbSe4", "space_group": "I-42m", "property": "orbital make-up of the electronic states", "method": {"name": "r²SCAN+rVV10, with Löwdin's projections of the states", "program": "our DFT code", "known_error": "In our tests on 61 crystals, our DFT code and VASP agreed within 0.05 eV on a centre and 1 point on a share nine times in ten, but another choice of orbitals often changes a share by 10 to 60% of itself, and typically moves a centre by 0.1 eV, or by 0.3 for an early metal's d and 0.7 for a metal's p."}, "notes": ["Our DFT code projects the states on free atoms' orbitals, made orthogonal by Löwdin's method, and our own script averages over energy, so counts and shares are approximate.", "A shell's centre is the mean energy of the middle 80% of its filled states, over all its element's atoms, and its marks are the means around their 10% and 90% points. Its count includes its share of the bonds, so a formally empty shell has one too.", "Energies are from the valence-band top, and states are counted down to −12 eV, or −17 for K 3p, Sb 5s, Sb 5p and Se 4p. A shell may have gaps between its marks, so its centre is a mean and needn't be a level. Weight in a distant band can pull a mark far out, and the centre too.", "The shares of the highest filled and the lowest empty state are means over any states that are degenerate with them. Those within 0.3 eV can differ, since a flatter band nearby can outweigh that state.", "These states are calculated without spin–orbit coupling, which would split Sb 5p and Se 4p.", "The remaining notes are on the crystal's structure and ground state.", "r²SCAN+rVV10 puts Cu's and Ag's filled d levels too high, so such a compound's gap is typically 0.6 to 1.1 eV too narrow, and can close."], "caution": "Some of these results are doubtful; see the notes after them.", "values": {"filled_shells": {"K 3p": {"electrons_per_atom": 6.0, "centre_eV": -14.03, "lower_mark_eV": -14.1, "upper_mark_eV": -13.6}, "Ag 4d": {"electrons_per_atom": 9.8, "centre_eV": -3.92, "lower_mark_eV": -5.0, "upper_mark_eV": -2.4}, "Sb 5s": {"electrons_per_atom": 1.5, "centre_eV": -11.24, "lower_mark_eV": -14.9, "upper_mark_eV": -8.4}, "Sb 5p": {"electrons_per_atom": 2.6, "centre_eV": null, "lower_mark_eV": null, "upper_mark_eV": -3.0}, "Se 4p": {"electrons_per_atom": 4.7, "centre_eV": -3.13, "lower_mark_eV": -5.7, "upper_mark_eV": -1.2}}, "shares_within_0.3_eV_of_the_valence_band_top_percent": {"Se 4p": 70, "Ag 4d": 24, "Sb 5p": 2, "the rest": 4}, "shares_within_0.3_eV_of_the_conduction_band_bottom_percent": {"Se 4p": 37, "Sb 5s": 12, "Ag 4d": 1, "the rest": 50}, "shares_of_the_highest_filled_state_percent": {"Se 4p": 73, "Ag 4d": 25, "the rest": 3}, "shares_of_the_lowest_empty_state_percent": {"Se 4p": 27, "Sb 5s": 10, "the rest": 62}}, "structure": {"cell": {"a": 7.178, "c": 8.65}, "sites": [["K", "2a", 0, 0, 0], ["Ag", "4d", 0, 0.5, 0.25], ["Sb", "2b", 0, 0, 0.5], ["Se", "8i", 0.2031, 0.2031, 0.3372]], "relaxed_in": "r²SCAN+rVV10", "starting_structure": "a calculated one from the Alexandria database"}, "ground_state": {"method": "r²SCAN+rVV10", "program": "our DFT code", "energy_above_hull_meV_per_atom": 31, "magnetic_order": "none"}, "notes_on_the_results": {"notes": ["Part of Sb 5p lies far down, among the s bands, which pull its lower mark down to −13.5 eV, and can pull its centre too, which comes out at −6.20 eV, so neither is given as a value.", "The highest energy at which K 3p holds most of the states is −13.94 eV, and the next band begins 0.25 eV above that.", "The rest of the states lies in shells that aren't named, such as most elements' outer s, or in no orbital, as between the atoms. At the conduction-band bottom it is so large that the named shells are a poor description. Most metals' empty p shells aren't projected on, so their neighbours' counts and shares take in part of that weight."]}, "run_times": {"this_property": ["Our DFT code, r²SCAN+rVV10 single point with density of states (8 atoms, 7×7×7 k-mesh, 11×11×11 k-mesh for the density of states): 46 s on 16 vCPUs (Intel Xeon)."]}}